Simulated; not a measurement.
{"formula": "KErP2S7", "space_group": "P2_1/c", "property": "band gap", "method": {"name": "HSE06, without phonons or spin–orbit coupling", "program": "our DFT code", "known_error": "In our tests on six semiconductors with 4f electrons in the core, HSE06's gap was narrower than the measured one, mostly an edge of absorption, by 0.35 eV on average and by up to 0.6."}, "notes": ["HSE06's band edges were sought on its k-mesh, at points where the ground state's bands lie at or near their edges, and where its own levels pointed to a narrower gap. So a place that symmetry doesn't fix is usually taken from those bands, and is only rough.", "Real 4f levels can lie within the gap, and absorb light below it.", "Coordinates of k are in the reciprocal axes of the conventional cell.", "The remaining notes are on the crystal's structure and ground state.", "Er is calculated as trivalent, with its 4f electrons held in the core, so their moment and levels are left out. Its PAW file is pslibrary's, regenerated with an added f projector that was set by agreement with VASP."], "structure": {"cell": {"a": 9.577, "b": 12.34, "c": 8.977, "beta": 90.15}, "sites": [["K", "4e", 0.1093, 0.1901, 0.1294], ["Er", "4e", 0.3584, 0.6429, 0.6076], ["P", "4e", 0.2255, 0.6063, 0.976], ["P", "4e", 0.323, 0.0341, 0.8015], ["S", "4e", 0.1306, 0.7118, 0.1139], ["S", "4e", 0.1319, 0.5575, 0.7876], ["S", "4e", 0.1739, 0.5319, 0.4307], ["S", "4e", 0.2572, 0.0487, 0.5762], ["S", "4e", 0.3544, 0.1921, 0.8542], ["S", "4e", 0.4077, 0.6796, 0.9188], ["S", "4e", 0.5, 0.5545, 0.3211]], "relaxed_in": "r²SCAN", "starting_structure": "a calculated one from the Materials Project"}, "values": {"band_gap_eV": 3.74, "gap_type": "indirect", "valence_top_at": "near k = (0, 0.36, 0)", "conduction_bottom_at": "near k = (0.05, 0.15, 0.21)", "least_direct_gap_eV": 3.77, "least_direct_gap_at": "near k = (0.06, 0.24, 0.14)"}, "ground_state": {"method": "r²SCAN", "program": "our DFT code", "energy_above_hull_meV_per_atom": 0, "band_gap_eV": 3.04, "magnetic_order_without_4f_moments": "none"}, "notes_on_the_results": {"notes": ["At their nearest, the two edges' k-points lie 0.18 Å⁻¹ apart."]}, "run_times": {"this_property": ["Our DFT code, HSE06 single point with band energies (44 atoms, 6 k-points, bands at 9 k-points): 9.7 min on 32 vCPUs (AMD EPYC)."]}}